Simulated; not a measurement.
{"formula": "Ca2MnSe3", "space_group": "Pnma", "property": "electric field gradients and quadrupole couplings", "method": {"name": "r²SCAN", "program": "dft", "known_error": "In our tests on 74 crystals, none a known magnet or with a U, 83 quadrupole couplings lay typically 10% from the measured ones, but small ones can be far off, and in four salts with nearly degenerate d orbitals Fe's Mössbauer splittings were mostly 1.6 to 3 times too large."}, "notes": ["The gradients are for atoms at rest. Vzz is the tensor's principal value of largest size. A coupling is the size of eQVzz/h, for the isotope's tabulated quadrupole moment Q (Stone, IAEA, INDC(NDS)-0833, 2021). A site's number counts its element's sites in the structure's order.", "The gradients are those of the magnetic state, whose order, uneven filling of the orbitals or slight distortion can give a site a gradient or an asymmetry that the structure's symmetry forbids. Where it makes a site's atoms differ, the largest is given. An NQR line leaves out the hyperfine field of that order, which would split it.", "The remaining notes are on the crystal's structure and ground state.", "r²SCAN can choose the wrong magnetic order, or give one to a crystal that really has none."], "caution": "Some of these results are doubtful; see the notes after them.", "values": {"sites": {"Ca1": {"Vzz_1e21_V_per_m2": 0.73, "asymmetry": 0.61, "isotope": "43Ca", "quadrupole_coupling_size_MHz": 0.721, "highest_NQR_line_MHz": 0.149}, "Ca2": {"Vzz_1e21_V_per_m2": 1.55, "asymmetry": 0.85, "isotope": "43Ca", "quadrupole_coupling_size_MHz": 1.53, "highest_NQR_line_MHz": 0.304}, "Mn": {"Vzz_1e21_V_per_m2": -1.12, "asymmetry": 0.19, "Vzz_axis": "along a", "isotope": "55Mn", "quadrupole_coupling_size_MHz": 8.94, "highest_NQR_line_MHz": 2.66}, "Se1": {"Vzz_1e21_V_per_m2": -6.68, "asymmetry": 0.63}, "Se2": {"Vzz_1e21_V_per_m2": 3.57, "asymmetry": 0.04}, "Se3": {"Vzz_1e21_V_per_m2": 3.79, "asymmetry": 0.19}}}, "structure": {"cell": {"a": 8.672, "b": 4.083, "c": 16.759}, "sites": [["Ca", "4c", 0.0956, 0.25, 0.2198], ["Ca", "4c", 0.2145, 0.25, 0.9537], ["Mn", "4c", 0.1049, 0.25, 0.6263], ["Se", "4c", 0.0505, 0.25, 0.4022], ["Se", "4c", 0.1642, 0.25, 0.773], ["Se", "4c", 0.3715, 0.25, 0.5716]], "relaxed_in": "r²SCAN", "starting_structure": "a guess, made by putting other elements into another crystal's structure, and relaxing or resizing it with learned potentials"}, "ground_state": {"method": "r²SCAN", "program": "dft", "energy_above_hull_meV_per_atom": 96, "magnetic_order": "antiferromagnetic"}, "notes_on_the_results": {"notes": ["By Löwdin's projections, Mn's d orbitals hold 5.42 electrons, and dxy + dx²−y² − (dxz + dyz)/2 − dz² is −0.01, with z along the axis of Vzz. These counts move charge from anions to cations, so they compare only between sites with like neighbours, and to about 0.03 electron. A positive imbalance makes Vzz more positive, but uneven p orbitals, which aren't counted, often outweigh it.", "Where the asymmetry is near 1, Vzz's sign and axis say little.", "The remaining notes are on the crystal's structure and ground state.", "Without a U, the gap in r²SCAN of a compound with moments on an open d shell can be several times too narrow."]}, "run_times": {"this_property": ["r²SCAN single point with electric field gradients (48 atoms, 48 k-points, spin-polarised): 2.0 min on 16 vCPUs (AMD EPYC).", "r²SCAN single point (48 atoms, 48 k-points, spin-polarised): 3.5 min on 16 vCPUs (AMD EPYC).", "Together these used 87 vCPU-minutes."]}}